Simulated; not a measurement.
{"formula": "Cs3Na2PuCl9", "space_group": "P-3m1", "property": "orbital make-up of the electronic states", "method": {"name": "r²SCAN+U (U = 1 eV on Pu), with Löwdin's projections of the states", "program": "dft", "known_error": "We haven't tested it with a U on an f shell, and without a U another choice of orbitals often changes a share by 10 to 60% of itself, and typically moves a centre by 0.1 eV, or by 0.3 for an early metal's d and 0.7 for a metal's p."}, "notes": ["The DFT code projects the states on free atoms' orbitals, made orthogonal by Löwdin's method, and our own script averages over energy, so counts and shares are approximate.", "A shell's centre is the mean energy of the middle 80% of its filled states, over all its element's atoms, and its marks are the means around their 10% and 90% points. Its count includes its share of the bonds, so a formally empty shell has one too.", "Energies are from the valence-band top, and states are counted down to −12 eV, or −17 for Cs 5p, Pu 6d and Cl 3p. A shell may have gaps between its marks, so its centre is a mean and needn't be a level. Weight in a distant band can pull a mark far out, and the centre too.", "The U lowers the filled states of the shell that it acts on and raises the empty ones, so these figures depend on its size.", "In reality the 5f states of Pu are much changed by spin–orbit coupling and by correlation, which are left out, so their figures are only a rough guide.", "The shares of the highest filled and the lowest empty state are means over any states that are degenerate with them. Those within 0.3 eV can differ, since a flatter band nearby can outweigh that state.", "The rest of the states lies in shells that aren't named, such as most elements' outer s, or in no orbital, as between the atoms. Most metals' empty p shells aren't projected on, so their neighbours' counts and shares take in part of that weight.", "The empty d shell of Cs isn't projected on, so the other atoms' shares take in part of that weight.", "The d shell of Pu is wide enough to take in part of the neighbours' states, so its weight in the filled states can be too high.", "These states are calculated without spin–orbit coupling, which would split Cs 5p.", "The remaining notes are on the crystal's structure and ground state.", "r²SCAN+U can choose the wrong magnetic order, or give one to a crystal that really has none."], "caution": "The crystal's structure or ground state is in some doubt; see the notes after the results.", "values": {"filled_shells": {"Cs 5p": {"electrons_per_atom": 6.0, "centre_eV": -6.6, "lower_mark_eV": -6.7, "upper_mark_eV": -6.4}, "Pu 6d": {"electrons_per_atom": 2.3, "centre_eV": null, "lower_mark_eV": null, "upper_mark_eV": -2.8}, "Pu 5f": {"electrons_per_atom": 4.8, "centre_eV": -2.55, "lower_mark_eV": -3.1, "upper_mark_eV": -1.4}, "Cl 3p": {"electrons_per_atom": 5.6, "centre_eV": -1.79, "lower_mark_eV": -3.3, "upper_mark_eV": -0.4}}, "shares_within_0.3_eV_of_the_valence_band_top_percent": {"Cl 3p": 99, "the rest": 1}, "shares_within_0.3_eV_of_the_conduction_band_bottom_percent": {"Pu 5f": 85, "Cl 3p": 13, "the rest": 2}, "shares_of_the_highest_filled_state_percent": {"Cl 3p": 99, "the rest": 1}, "shares_of_the_lowest_empty_state_percent": {"Pu 5f": 91, "Cl 3p": 7, "the rest": 2}, "other_spins_edge_below_the_valence_band_top_eV": 0.0, "other_spins_edge_above_the_conduction_band_bottom_eV": 1.1, "top_and_bottom_have_opposite_spins": false}, "structure": {"cell": {"a": 7.621, "c": 9.6}, "sites": [["Cs", "1a", 0, 0, 0], ["Cs", "2d", "1/3", "2/3", 0.2776], ["Na", "2d", "1/3", "2/3", 0.8507], ["Pu", "1b", 0, 0, 0.5], ["Cl", "3e", 0.5, 0, 0], ["Cl", "6i", 0.1596, 0.8404, 0.6597]], "relaxed_in": "r²SCAN+U (U = 1 eV on Pu)", "starting_structure": "a calculated one from the Alexandria database"}, "ground_state": {"method": "r²SCAN+U", "program": "dft", "energy_above_hull_meV_per_atom": 28, "magnetic_order": "ferromagnetic", "kind_of_order_is_decided_in_this_method": false}, "notes_on_the_results": {"notes": ["Part of Pu 6d lies far down, among the s bands, which pull its lower mark down to −14.7 eV, and can pull its centre too, which comes out at −5.65 eV, so neither is given as a value.", "The highest energy at which Cs 5p holds most of the states is −6.43 eV, and the next band begins 2.45 eV above that.", "The remaining notes are on the crystal's structure and ground state.", "The ground state's moments on plutonium are the spins alone, without the orbital moments that spin–orbit coupling brings. The real moments on plutonium, and their order, may be quite different, or they may vanish.", "The magnetic order is undecided, since the lowest states are too close to rank with confidence. The spins lie 7.6 Å or more apart and hardly couple, so they would be paramagnetic at all but the lowest temperatures.", "The electrons with a U may settle in several states, and this is the lowest that a search found in this cell."]}, "run_times": {"this_property": ["r²SCAN+U single point with density of states (15 atoms, 75 k-points, 486-point k-mesh for the density of states, spin-polarised): 81 s on 16 vCPUs (Intel Xeon)."]}}